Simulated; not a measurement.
{"step": "CH3C(CH3)NCH* → CH3C(CH2)NCH* + H*", "face": "NiSi(010)", "about": "Part of a network of reactions for the thermal atomic layer deposition of NiSi on itself. The slab was cut from the crystal at rev-vdW-DF2's lattice (a = 5.156, b = 3.364, c = 5.600 Å), and is 6.7 Å thick, with its lowest 40% of atoms held and Ni and Si outermost. In rev-vdW-DF2 its surface energy is 16% above that of the lowest face that was tried, (111), at chemical potentials midway between those of the film's equilibria with its two neighbouring solids. In rev-vdW-DF2's tests of this slab with Cl, CO and an adatom, a finer k-mesh than the energies' moved an energy of adsorption by up to 0.01 eV (0.9%), a wider cell (where the site was the same) by 0.05 eV (3.9%), and more held layers by 0.03 eV (2.3%), where the percentages are of those energies' mean size. Large adsorbates in the wide cell also shift the top atoms sideways, by up to 0.5 Å, which those tests don't cover. ", "method": "Plane-wave PAW DFT in our DFT code. rev-vdW-DF2 made the structures and vibrations, from starts that learned potentials proposed, and r²SCAN+rVV10, optB88-vdW and RPBE are single points on those structures. optB88-vdW is close kin to rev-vdW-DF2, so their agreement shows little, and RPBE has no dispersion, so it binds large fragments too weakly. A star marks what is adsorbed. Each fragment is alone in its cell on a clean face, where a film that grows is crowded and rough. Energies are electronic, with no zero-point energy unless they say so. The slab is Ni40Si40, with its lowest 32 atoms held, in a cell of 1.16 nm² by 25 Å, with a dipole correction. Its k-mesh is 2×2 shifted for structures and 3×3 shifted for energies, which are extrapolated from a Gaussian smearing of 0.2 eV. Each energy had a search for lower electronic states. rev-vdW-DF2's also tested for a magnet, and the other methods have spin only where it found one. Wavenumbers are with the slab held still, so by the reduced mass the stretch of a bond to one of its atoms is too low, by up to about half where that atom is much the lighter. Reactants and products are each at their lowest found, and apart, from runs that aren't among those timed here. Atoms count as bonded within 1.22 times the sum of their covalent radii plus 0.1 Å, and hollows of different stacking aren't told apart.", "search": "The learned potential PET-MAD began 18 scans and 40 guesses with the bonds half made, and refined the lowest, which it also tried at 24 other places. Another learned potential climbed from 32 copies of the lowest tops. DFT tried 3 of the lowest paths, and a lower one may exist. Moves between sites and conformers are taken to be faster than the step. One calculator jumped between all these structures, which is the likely cause of any warning on its trajectory's energy.", "known_errors": ["Against 15 barriers of small molecules on Ru, Rh, Ir and NiAl, derived from measurements (three are those of functionals that match molecular beams, one of them RPBE), the mean absolute error was 0.41 eV (46% of the mean size) in rev-vdW-DF2, 0.50 (55%) in r²SCAN+rVV10, 0.35 (39%) in optB88-vdW and 0.16 (18%) in RPBE. On average rev-vdW-DF2 put the 7 from the gas 0.56 eV (77%) too low, the 5 splittings on the surface 0.29 eV (31%) too low and the 3 recombinations 0.28 eV (22%) too high. In rev-vdW-DF2, 29 differences between them of over 0.2 eV (0.87 on average) were 58% off, and 86% had the right sign. So rev-vdW-DF2 missed our pass mark (0.2 eV and 25%, with differences under 50% off and 85% right in sign). RPBE met it. Trends between faces are barely tested. No measured case had a halogen, a precursor or a large ligand, or was on Mo or a silicide.", "A random 162 steps were searched again on PET-MAD alone, about three times as hard and from another seed. In rev-vdW-DF2 its top was over 0.1 eV lower (about 14% of a typical barrier) in 24, and that much higher in 11. Only 10 of the lower ones were converged saddles that lead to the products, and those were at most 0.5 eV lower.", "As a test of the program alone, VASP made r²SCAN+rVV10 single points on the same structures for 1099 steps of smaller fragments without spin. Its barriers differed from our DFT code's by a mean 0.004 eV (0.6% of their mean size), and by at most 0.03."], "outcome": "The top is a saddle that was converged on DFT's forces, with a negative curvature along its mode. DFT relaxations from its two sides gave the structures before and after it. Those could stop at 0.05 eV/Å, so either may be a shelf and no true minimum.", "top_above_the_reactants_eV": {"rev-vdW-DF2": 0.86, "r²SCAN+rVV10": 0.91, "optB88-vdW": 0.86, "RPBE": 0.7, "range": "0.21 eV, 25% of their mean size (0.05 eV without RPBE)"}, "reaction_energy_eV": {"rev-vdW-DF2": -0.24, "r²SCAN+rVV10": -0.41, "optB88-vdW": -0.23, "RPBE": -0.21, "range": "0.20 eV, 73% of their mean size (0.18 eV without RPBE)", "signs": "agree"}, "rates": {"about": "By transition-state theory, at kT/h over the highest in free energy of the top and the two sides, with no tunnelling, diffusion or count of equivalent paths. Where two fragments meet, a constant is per site, and is to be multiplied by both coverages. The adsorbate's atoms vibrate harmonically on a rigid slab, with imaginary modes and those under 50 cm⁻¹ raised to that, which understates the entropy of what is loosely bound.", "°C": [200, 300, 400], "forward": {"rev-vdW-DF2_zero_point_change_to_the_top_eV": -0.14, "rev-vdW-DF2_prefactor_over_the_top_at_300_°C_per_s": "1.3e+13", "log10_rate_constant_per_s": {"rev-vdW-DF2": [5.4, 6.8, 7.8], "r²SCAN+rVV10": [4.9, 6.4, 7.4], "optB88-vdW": [5.4, 6.8, 7.8], "RPBE": [7.1, 8.2, 9.0], "range": [2.2, 1.8, 1.6], "range_without_RPBE": [0.5, 0.4, 0.4]}}, "backward": {"rev-vdW-DF2_zero_point_change_to_the_top_eV": -0.07, "rev-vdW-DF2_prefactor_over_the_top_at_300_°C_per_s": "1.8e+13", "log10_rate_constant_per_s": {"rev-vdW-DF2": [2.2, 4.2, 5.6], "r²SCAN+rVV10": [-0.2, 2.2, 3.9], "optB88-vdW": [2.3, 4.3, 5.7], "RPBE": [4.2, 5.9, 7.0], "range": [4.4, 3.7, 3.1], "range_without_RPBE": [2.5, 2.1, 1.8]}}}, "in_rev-vdW-DF2": {"apart": {"CH3C(CH3)NCH*": "C to 1 Ni and 1 Si; N to 1 Si; C to 1 Si", "CH3C(CH2)NCH*": "C to 1 Ni and 1 Si; N to 1 Si; C to 1 Si", "H*": "H to 1 Si"}, "along_the_path": {"before": {"eV_against_the_top_on_the_structures_mesh": -0.74, "parting_C9–H10_Å": 1.1, "bonded": "C to 1 Ni and 1 Si; N to 1 Si"}, "top": {"eV_against_the_top_on_the_structures_mesh": 0.0, "parting_C9–H10_Å": 1.59, "bonded": "C to 1 Ni and 1 Si; N to 1 Si; H to 1 Si"}, "after": {"eV_against_the_top_on_the_structures_mesh": -0.4, "parting_C9–H10_Å": 3.06, "bonded": "C to 1 Ni and 1 Si; N to 1 Si; H to 1 Si"}}, "at_the_top": {"bonds_to_the_slab_Å": {"C1–Si(s)": [1.84], "C1–Ni(s)": [2.19], "N3–Si(s)": [1.86], "H10–Si(s)": [1.66]}, "own_bonds_Å": {"C1–N3": 1.4, "N3–C4": 1.37, "C4–C5": 1.5, "C4–C9": 1.39}, "bader_charge_e": -1.58, "bader_charges_e": {"C1": -0.43, "N3": -1.41, "C4": 0.43, "C5": 0.03, "C9": -0.07}, "work_function_eV": {"clean": 5.01, "with_it": 4.19}, "d_band_centre_of_the_bonded_atoms_when_clean_eV": -1.77, "largest_move_of_a_slab_atom_Å": 0.12, "wavenumbers_cm-1": "883i 66 132 192 224 264 272 314 397 465 515 516 637 700 754 813 856 931 967 1003 1012 1082 1157 1258 1321 1352 1363 1424 1435 1509 2910 2914 2975 3047 3063 3111", "structure_Å": "C1 0.00 0.00 1.41; H2 0.52 -0.25 2.33; N3 -0.92 1.05 1.52; C4 -0.95 1.85 2.63; C5 0.00 1.57 3.75; H6 -0.17 0.58 4.20; H7 1.05 1.60 3.39; H8 -0.12 2.33 4.54; C9 -1.63 3.06 2.58; H10 -0.72 3.84 1.53; H11 -1.64 3.70 3.47; H12 -2.50 3.19 1.92; Si(s) 0.10 -1.19 0.00; Ni(s) 1.57 0.56 -0.01; Si(s) -1.92 1.41 -0.01; Si(s) 0.07 4.06 0.09"}}, "run_times": ["a search for a fragment's poses with the learned potential PET-MAD (92 atoms): 774 s on 16 vCPUs (Intel Xeon).", "a search for a step's saddles with the learned potential PET-MAD (92 atoms): 1,164 s on 16 vCPUs (Intel Xeon).", "rev-vdW-DF2 search for a saddle and its ends in our DFT code, with the learned potential PET-MAD choosing the steps, 2 runs (92 atoms): 449 to 1,789 s each on 16 vCPUs (Intel Xeon).", "rev-vdW-DF2 relaxation of a slab in our DFT code (80 atoms): 40 s on 16 vCPUs (Intel Xeon).", "rev-vdW-DF2 single point on a slab in our DFT code, with a search for lower electronic states, 3 runs (80 to 92 atoms): 38 to 907 s each on 16 vCPUs (Intel Xeon).", "r²SCAN+rVV10 single point on a slab in our DFT code, with a search for lower electronic states, 2 runs (80 to 92 atoms): 198 to 477 s each on 16 vCPUs (AMD EPYC, Intel Xeon).", "optB88-vdW single point on a slab in our DFT code, with a search for lower electronic states, 2 runs (80 to 92 atoms): 35 to 126 s each on 16 vCPUs (AMD EPYC, Intel Xeon).", "RPBE single point on a slab in our DFT code, with a search for lower electronic states, 2 runs (80 to 92 atoms): 28 to 45 s each on 16 vCPUs (AMD EPYC).", "searches for saddles and their ends with a learned potential, and not DFT (92 atoms): 26 s on one shared H100.", "rev-vdW-DF2 force constants of an adsorbate by finite differences in our DFT code, 2 runs (92 atoms): 499 to 1,060 s each on 16 vCPUs (AMD EPYC, Intel Xeon)."]}